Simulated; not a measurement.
{"formula": "Ca2Ti3O8", "space_group": "C2/m", "property": "surface energy and band edges", "of": {"face": "(3 1 -1)", "termination": "2 O, with Ti at 0.38 Å beneath it as cut"}, "method": {"name": "r²SCAN on a slab, with HSE06 for the band edges that are marked so", "program": "dft", "known_error": "In our tests on ten faces, ionisation energies were on average 0.4 eV off in HSE06 and 0.8 in r²SCAN, and up to 1.1 and 1.7 too low (MgO), and seven faces' affinities 0.3 and 0.4 eV off on average, and up to 0.9 and 1.2; the surface energy is untested."}, "notes": ["The cut breaks 7.5 Ca–O (2.32 to 2.42 Å) and 7.5 Ti–O (1.96 to 2.11 Å) bonds per nm², for the two new faces together.", "The slab is bare and stoichiometric. A learned potential (PET-OMat) chose its cut and starting positions, from which r²SCAN relaxed it, with its middle held. A reconstruction may have been missed.", "The remaining notes are on the crystal's structure and ground state.", "In a wide-gap oxide of Ti, V, Nb, Ta, Mo or W, the gap in r²SCAN is typically 0 to 15% below the measured edge of absorption, by our tests."], "structure": {"cell": {"a": 11.134, "b": 6.07, "c": 5.05, "beta": 110.51}, "sites": [["Ca", "4i", 0.2747, 0, 0.8382], ["Ti", "2a", 0, 0, 0], ["Ti", "4h", 0, 0.2662, 0.5], ["O", "4i", 0.0994, 0, 0.4054], ["O", "4i", 0.3965, 0, 0.548], ["O", "8j", 0.1037, 0.2201, 0.8933]], "relaxed_in": "r²SCAN", "starting_structure": "a calculated one from the Materials Project", "slab": {"atoms": 78, "thickness_A": 17.9, "surface_cell": {"a": 6.78, "b": 7.9, "gamma": 87.0}}}, "values": {"surface_energy_J_per_m2": 0.74, "ionisation_energy_eV": 6.83, "electron_affinity_eV": 3.6, "ionisation_energy_hse06_eV": 7.56, "electron_affinity_hse06_eV": 3.14, "gap_at_face_eV": 3.24, "tensile_surface_stress_averaged_over_directions_N_per_m": 0.7, "outer_atoms_move_out_from_slab_middle_A": {"O": -0.01}}, "ground_state": {"method": "r²SCAN", "program": "dft", "energy_above_hull_meV_per_atom": 9, "magnetic_order": "none"}, "run_times": {"this_property": ["The learned potential PET-OMat, first guess at the structure, which DFT may not use (13 atoms): 10 s on 4 vCPUs (AMD EPYC).", "The learned potential PET-OMat, screening and relaxations of candidate slabs, 3 runs (at most 128 atoms): from 60 s (1 face) to 5.6 min (16 faces) on 16 vCPUs, summing to 7.7 min.", "r²SCAN relaxation in a fixed cell (52 atoms, 9 k-points, cell with vacuum, 6 steps): 23 s on 16 vCPUs (AMD EPYC).", "r²SCAN single point, 2 runs: 25 s (52 atoms, 9 k-points, cell with vacuum) and 31 s (13 atoms, 81 k-points) on 4 vCPUs (AMD EPYC).", "r²SCAN relaxation in a fixed cell, 5 runs (cell with vacuum): from 16 s (26 atoms, 12 k-points, 5 steps) to 58 s (78 atoms, 9 k-points, 5 steps) on 16 vCPUs (Intel Xeon), summing to 2.4 min.", "r²SCAN single point, 5 runs (cell with vacuum): from 15 s (26 atoms, 16 k-points) to 45 s (39 atoms, 16 k-points) on 16 vCPUs (Intel Xeon), summing to 2.5 min.", "r²SCAN single point, 5 runs: from 14 s (13 atoms, 80 k-points) to 61 s (26 atoms, 16 k-points, cell with vacuum) on 4 vCPUs (Intel Xeon), summing to 2.5 min.", "r²SCAN single point with band energies, 3 runs (cell with vacuum): from 35 s (39 atoms, 16 k-points, bands at 22 k-points) to 67 s (78 atoms, 9 k-points, bands at 20 k-points) on 16 vCPUs (Intel Xeon), summing to 2.6 min.", "r²SCAN single point with band energies, 2 runs (13 atoms, bands at 1 k-point): 6 s (32 k-points) and 7 s (48 k-points) on 4 vCPUs (Intel Xeon).", "HSE06 single point with band energies (13 atoms, 32 k-points, bands at 7 k-points): 22 s on 16 vCPUs (Intel Xeon).", "HSE06 single point, 3 runs (cell with vacuum): from 22 s (26 atoms, 6 k-points) to 1.7 min (52 atoms, 4 k-points) on 16 vCPUs (Intel Xeon), summing to 2.8 min.", "Together these used 5.3 vCPU-hours.", "These runs were for 3 cuts of its faces together."]}}